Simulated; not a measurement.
{"fragment": "Al(CH3)", "formula": "AlCH3", "covered_by": "Al*, 12 in the cell, or 12.8 a nm²", "face": "NiAl(110)", "about": "Part of a network of reactions for the thermal atomic layer deposition of NiAl on itself. The slab was cut from the crystal at rev-vdW-DF2's lattice (a = 2.881 Å), and is 6.2 Å thick, with its lowest 50% of atoms held and Al and Ni outermost. In rev-vdW-DF2 it had the lowest surface energy of 8 endings of 5 low-index faces that aren't polar, each in its smallest cell, at chemical potentials midway between those of the film's equilibria with its two neighbouring solids. In rev-vdW-DF2's tests of this slab with Cl, CO and an adatom, a finer k-mesh than the energies' moved an energy of adsorption by up to 0.02 eV (1.2%), a wider cell (where the site was the same) by 0.01 eV (1.1%), and more held layers by 0.04 eV (2.9%), where the percentages are of those energies' mean size.", "method": "Plane-wave PAW DFT in our DFT code. rev-vdW-DF2 made the structures and vibrations, from starts that learned potentials proposed, and r²SCAN+rVV10, optB88-vdW and RPBE are single points on those structures. optB88-vdW is close kin to rev-vdW-DF2, so their agreement shows little. RPBE has no dispersion, so it binds large fragments too weakly, to the slab and to each other. A star marks what is adsorbed. Energies are electronic, with no zero-point energy unless they say so. PET-MAD ran with D3 dispersion. The slab is Al32Ni32, with its lowest 32 atoms held, in a cell of 0.94 nm² by 25 Å, with a dipole correction. Its k-mesh is 2×2 shifted for structures and 3×3 for energies, which are extrapolated from a Gaussian smearing of 0.2 eV. Each energy had a search for lower electronic states. rev-vdW-DF2's also tested for a magnet, and the other methods have spin only where it found one. In a bond or a structure the slab's atoms are marked (s) and the layer's (l), and z is from the slab's highest atom under the layer alone. Atoms count as bonded within 1.22 times the sum of their covalent radii plus 0.1 Å, and hollows of different stacking aren't told apart. Wavenumbers are with the slab held still, so by the reduced mass the stretch of a bond to one of its atoms is too low, by up to about half where that atom is much the lighter. The layer is held still too, so the stretch of a heavy atom's bond to one of its light atoms can be several times too low. The layer serves as the surface. Its atoms stay near their places in the lowest arrangement found in which all touch the slab, and none of the slab's moves by over about 1.8 Å. Each energy is taken against that layer alone. Whatever the equation names is added to the whole layer. Whether such a layer would form, or last at a process's temperature, isn't tested here.", "the_layer_alone_in_rev-vdW-DF2": {"copies_by_their_bonds": {"Al to 2 Al and 2 Ni": 8, "Al to 2 Al": 4}, "contacts_of_bonding_length_between_copies": {"Al–Al": 24}}, "known_errors": ["Against 9 binding energies of H, O and small molecules on Ru, Rh and Ir, derived from measurements, the mean absolute error was 0.33 eV (29% of the mean size) in rev-vdW-DF2, 0.49 (43%) in r²SCAN+rVV10, 0.33 (29%) in optB88-vdW and 0.29 (25%) in RPBE. In rev-vdW-DF2, all of them were too strong. RPBE's error is mostly that of NH₃ and two alkanes, which it binds too weakly or not at all. In rev-vdW-DF2, 7 differences between them of over 0.2 eV (0.61 on average) were 25% off, and 100% had the right sign. So rev-vdW-DF2 missed our pass mark (0.2 eV and 25%, with differences under 50% off and 85% right in sign). Trends between faces are barely tested. No measured case had a halogen, a precursor or a large ligand, or was on Mo or a compound.", "In all 26 whole reactions that were checked against tabulated enthalpies (of metal halides, carbonyls and RuO₄), all four methods put the way from the gaseous precursor to the film too far uphill, by a mean 1.6 to 1.9 eV a molecule (47% to 57% of the mean size). Their spread doesn't show this error, and how it's shared among the steps is unknown.", "That check is of clean faces. Among spectators only two values were checked, water's binding among O on Ru and CO's barrier to burning among O on Rh (with 0.44 of a layer, against the measured 0.5), and the mean absolute error was 0.18 eV (20% of the mean size) in rev-vdW-DF2, 0.33 (37%) in r²SCAN+rVV10, 0.18 (21%) in optB88-vdW and 0.27 (30%) in RPBE. These are too few for a pass.", "A lower arrangement may exist. A fragment that is no step's reactant has seldom had such a start.", "Of 161 random states and tops on covered faces, a search twice as long from another seed found one lower by over 0.1 eV for 29 (18%), by 1.12 eV at most, and only a higher one for 25. It found one for 1 of the 2 that had none.", "In 14 random cases with no spin in the narrower cells, VASP's r²SCAN+rVV10 gave the saddles' heights over their two ends within 0.008 eV of this program's on average (1.0% of their mean size), and 0.04 eV at worst."], "search": "The learned potential PET-MAD relaxed 40 starts, and then 16 changes to the lowest. Another learned potential relaxed the lowest again, with more starts. DFT relaxed 2 of the proposed structures.", "reaction": "Al(solid) + CH4(g) → Al(CH3)* + 0.5 H2(g)", "its_energy_eV": {"covered": {"rev-vdW-DF2": 0.04, "r²SCAN+rVV10": 0.01, "optB88-vdW": -0.01, "RPBE": 0.18, "range": "0.19 eV, of values near zero (0.05 eV without RPBE)", "signs": "too near zero to tell"}, "clean": {"rev-vdW-DF2": -0.31, "r²SCAN+rVV10": -0.39, "optB88-vdW": -0.39, "RPBE": -0.04}}, "rise_from_the_clean_face_eV": {"rev-vdW-DF2": 0.35, "r²SCAN+rVV10": 0.4, "optB88-vdW": 0.37, "RPBE": 0.22, "range": "0.18 eV, 54% of their mean size (0.05 eV without RPBE)", "signs": "agree"}, "in_rev-vdW-DF2": {"bonded": "Al to 6 Al", "bonded_on_the_clean_face": "Al to 2 Al and 2 Ni", "bonds_to_the_slab_Å": {"Al1–Al(l)": [2.81, 2.81, 2.84, 2.84, 2.96, 3.0]}, "own_bonds_Å": {"Al1–C2": 1.98, "C2–H3": 1.1, "C2–H4": 1.1, "C2–H5": 1.1}, "bader_charge_e": "not given, as its basins were doubtful", "work_function_eV": {"the_layer_alone": 4.4, "with_it": 4.37}, "wavenumbers_cm-1": "15 79 90 138 150 167 600 634 640 1158 1394 1395 2931 3011 3014", "structure_Å": "Al1 0.00 0.00 3.37; C2 0.00 -0.01 5.35; H3 0.55 -0.87 5.73; H4 0.47 0.91 5.74; H5 -1.03 -0.05 5.74; Al(l) -1.64 -2.33 2.56; Al(l) -2.48 0.12 1.98; Al(l) 2.45 -0.17 2.00; Al(l) 1.64 2.32 2.43; Al(l) 0.94 -2.29 1.98; Al(l) -0.98 2.25 2.00"}, "run_times": ["a search for a fragment's layers with the learned potential PET-MAD (84 atoms): 852 s on 16 vCPUs (AMD EPYC).", "anneals by molecular dynamics, and relaxations with a learned potential, and not DFT (76 atoms): 113 s on one shared H100.", "relaxations with a learned potential, and not DFT, 2 runs (76 to 81 atoms): 1 to 14 s each on one shared H100.", "rev-vdW-DF2 relaxation of a slab in our DFT code, 6 runs (76 to 81 atoms): 21 to 234 s each on 16 vCPUs (AMD EPYC, Intel Xeon).", "rev-vdW-DF2 single point on a slab in our DFT code, with a search for lower electronic states, 4 runs (76 to 81 atoms): 26 to 169 s each on 16 vCPUs (AMD EPYC).", "a search for a fragment's poses with the learned potential PET-MAD (81 atoms): 251 s on 16 vCPUs (AMD EPYC).", "r²SCAN+rVV10 single point on a slab in our DFT code, with a search for lower electronic states, 2 runs (76 to 81 atoms): 98 to 230 s each on 16 vCPUs (AMD EPYC, Intel Xeon).", "optB88-vdW single point on a slab in our DFT code, with a search for lower electronic states, 2 runs (76 to 81 atoms): 38 to 43 s each on 16 vCPUs (AMD EPYC, Intel Xeon).", "RPBE single point on a slab in our DFT code, with a search for lower electronic states, 2 runs (76 to 81 atoms): 23 to 37 s each on 16 vCPUs (AMD EPYC).", "rev-vdW-DF2 force constants of an adsorbate by finite differences in our DFT code (81 atoms): 366 s on 16 vCPUs (AMD EPYC)."]}